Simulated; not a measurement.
{"formula": "ZnCoGeO4", "space_group": "P4_122", "property": "effective masses", "method": {"name": "r²SCAN+U without spin–orbit coupling or phonons, as the bare bands' conductivity masses, averaged over each edge's carriers at 300 K", "program": "The DFT code and BoltzTraP2 26.3.1"}, "notes": ["A carrier's mass is the harmonic mean over directions.", "The distance to the next band is the least at one k-point, among the states within 0.1 eV of the edge.", "The moments are held in their order, which a real crystal may have lost at 300 K. Another order, even of nearly the same energy, can halve or double a heavy mass.", "These masses can depend strongly on the U, and with the same U two codes differed by a quarter in one of our tests. Real carriers in such a crystal may hop as small polarons, which are left out.", "The remaining notes are on the crystal's structure and ground state.", "In our tests on oxides, the gap in r²SCAN with a U missed measured ones by 0.5 eV on average, and was about as often too wide as too narrow.", "r²SCAN+U can choose the wrong magnetic order, or give one to a crystal that really has none."], "caution": "Some of these results are doubtful; see the notes after them.", "structure": {"cell": {"a": 5.949, "c": 8.215}, "sites": [["Zn", "4c", 0.2511, 0.2511, 0.375], ["Co", "4a", 0, 0.2462, 0], ["Ge", "4b", 0.5, 0.2477, 0], ["O", "8d", 0.0321, 0.2724, 0.7473], ["O", "8d", 0.2709, 0.4794, 0.982]], "relaxed_in": "r²SCAN+U (U = 2.3 eV on Co)", "starting_structure": "a calculated one from the Open Quantum Materials Database"}, "values": {"electron_mass_mₑ": 0.3, "electron_density_of_states_mass_mₑ": 0.3, "effective_density_of_conduction_states_at_300_K_per_cm3": 4e+18, "distance_to_the_next_conduction_band_of_its_spin_eV": 1.28, "hole_mass_mₑ": 29, "hole_masses_by_direction_mₑ": {"in the ab plane": 26, "along c": 37}, "hole_density_of_states_mass_mₑ": 22, "effective_density_of_valence_states_at_300_K_per_cm3": 2.5e+21, "distance_to_the_next_valence_band_of_its_spin_eV": 0.0}, "ground_state": {"method": "r²SCAN+U", "program": "dft", "energy_above_hull_meV_per_atom": 0, "magnetic_order": "antiferromagnetic"}, "notes_on_the_results": {"notes": ["Two bands of one spin meet at the valence top, to within 5 meV.", "The magnetic cell is twice as large as the crystal's primitive cell. That folds the bands, so the next band can be the same one, brought from another wavevector."], "on_the_method": {"known_error": "We have no test on magnets or on bands as narrow as its holes', whose masses depend strongly on the functional and the U, and whose real carriers often hop as small polarons."}}, "run_times": {"this_property": ["r²SCAN+U single point with band energies, 9 runs (56 atoms, 96 k-points, spin-polarised): from 59 s (bands at 1 k-point) to 8.8 min (bands at 160 k-points) on 16 vCPUs, summing to 40 min.", "BoltzTraP2, band interpolation and Boltzmann transport (56 atoms, 28 bands, 209 irreducible k-points): 12 s on 4 vCPUs (AMD EPYC).", "Together these used 11 vCPU-hours."]}}